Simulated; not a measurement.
{"formula": "CaTm2S4", "space_group": "Pnma", "property": "band gap under pressure", "method": {"name": "r²SCAN, from cells of slightly less and more volume with the shape and atoms relaxed, at 0 K", "program": "our DFT code", "known_error": "In our tests of r²SCAN on nine mostly stiff crystals without moments, the gap's dE/d ln V was on average 1.0 eV from the measured one and its dE/dP 7 meV per GPa, though a soft crystal's error per GPa can be many times that; none of those tests used our PAW files with 4f in the core."}, "notes": ["With 4f held in the core, the band edges are those of the other electrons, and the real crystal may have a 4f level between them.", "The remaining notes are on the crystal's structure and ground state.", "Tm is calculated as trivalent, with its 4f electrons held in the core, so their moment and levels are left out. Its PAW file is pslibrary's, regenerated with an added f projector that was set by agreement with VASP.", "Tm's empty 4f level may really lie below the conduction band, and narrow the gap.", "The gap in r²SCAN is typically 20 to 30% too narrow, by our tests."], "structure": {"cell": {"a": 12.822, "b": 3.846, "c": 12.989}, "sites": [["Ca", "4c", 0.1308, 0.25, 0.0833], ["Tm", "4c", 0.3528, 0.25, 0.2977], ["Tm", "4c", 0.393, 0.25, 0.9172], ["S", "4c", 0.0308, 0.25, 0.8815], ["S", "4c", 0.242, 0.25, 0.4737], ["S", "4c", 0.2827, 0.25, 0.7384], ["S", "4c", 0.4662, 0.25, 0.118]], "relaxed_in": "r²SCAN", "starting_structure": "a calculated one from the Materials Project"}, "values": {"gap_slope_with_pressure_meV_per_GPa": -47.2, "gap_slope_with_log_volume_eV": 3.34, "least_direct_gap_slope_with_log_volume_eV": 3.34, "hydrostatic_bulk_modulus_GPa": 70.7}, "ground_state": {"method": "r²SCAN", "program": "our DFT code", "energy_above_hull_meV_per_atom": 0, "band_gap_eV": 1.92, "magnetic_order_without_4f_moments": "none"}, "notes_on_the_results": {"notes": ["With 2% less and more volume (steps of 0.02 in ln V), and the shape and atoms relaxed, the pressure changes by +1.47 and −1.35 GPa, which is a bulk modulus of 70.7 GPa. Each 1% of volume changes a by 0.34%, b by 0.29% and c by 0.37%.", "The r²SCAN gap changes by −68 meV when squeezed and by +65 meV when stretched, so dE/d ln V is 3.34 eV and dE/dP is −47.2 meV per GPa.", "The gap stays direct, so the least direct gap has nearly the same slope."]}, "run_times": {"this_property": ["Our DFT code, r²SCAN relaxation in a fixed cell, 8 runs (28 atoms, 56 k-points): from 24 s (3 steps) to 53 s (5 steps) on 16 vCPUs (AMD EPYC), summing to 4.5 min.", "Our DFT code, r²SCAN single point with band energies, 3 runs (28 atoms, 20 k-points, bands at 14 k-points): 13 to 14 s each on 16 vCPUs (AMD EPYC), summing to 40 s.", "Together these used 83 vCPU-minutes."]}}